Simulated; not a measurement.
{"formula": "CaPtP2", "space_group": "P2/m", "property": "band gap", "method": {"name": "HSE06, without phonons or spin–orbit coupling, but for the values that name the coupling", "program": "dft", "known_error": "In our tests HSE06 closed several narrow gaps, of up to 0.3 eV, and an optical one of 0.75 eV. A zero can also be false where the real crystal has a lower symmetry."}, "structure": {"cell": {"a": 4.534, "b": 3.849, "c": 4.605, "beta": 95.64}, "sites": [["Ca", "1a", 0, 0, 0], ["Pt", "1g", 0.5, 0, 0.5], ["P", "2n", 0.2272, 0.5, 0.619]], "relaxed_in": "r²SCAN", "starting_structure": "a calculated one from the Alexandria database"}, "values": {"band_gap_eV": 0.0, "band_gap_with_spin_orbit_eV": 0.0}, "ground_state": {"method": "r²SCAN", "program": "dft", "energy_above_hull_meV_per_atom": 84, "band_gap_eV": 0.0, "band_gap_with_spin_orbit_eV": 0.0, "magnetic_order": "none"}, "notes_on_the_results": {"notes": ["When HSE06 is made self-consistent with spin–orbit coupling, there is still no gap."]}, "run_times": {"this_property": ["HSE06 single point with band energies (4 atoms, 192 k-points, bands at 6 k-points): 13 s on 16 vCPUs (AMD EPYC).", "r²SCAN+SOC single point with band energies (4 atoms, 336 k-points, with a search for the band edges over many further k-points): 9 s on 16 vCPUs (AMD EPYC).", "HSE06+SOC single point with band energies (4 atoms, 192 k-points, bands at 3 k-points): 59 s on 16 vCPUs (AMD EPYC).", "Together these used 22 vCPU-minutes."]}}